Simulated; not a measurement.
{"formula": "LiZnNbO4", "space_group": "P4_322", "property": "surface energy and band edges", "of": {"face": "(1 1 0)", "termination": "half a plane of Zn, with Li2O2 at 0.93 Å beneath it as cut"}, "method": {"name": "r²SCAN on a slab, with HSE06 for the band edges that are marked so", "program": "dft", "known_error": "In our tests on ten faces, ionisation energies were on average 0.4 eV off in HSE06 and 0.8 in r²SCAN, and up to 1.1 and 1.7 too low (MgO), and seven faces' affinities 0.3 and 0.4 eV off on average, and up to 0.9 and 1.2; the surface energy is untested."}, "notes": ["The cut leaves half of one plane on each side, and a face that ends in a whole plane can have very different values.", "The slab is bare and stoichiometric. A learned potential (PET-OMat) chose its cut and starting positions, from which r²SCAN relaxed it, with its middle held. A reconstruction may have been missed.", "The remaining notes are on the crystal's structure and ground state.", "In a wide-gap oxide of Ti, V, Nb, Ta, Mo or W, the gap in r²SCAN is typically 0 to 15% below the measured edge of absorption, by our tests."], "structure": {"cell": {"a": 6.075, "c": 8.356}, "sites": [["Li", "4a", 0, 0.2153, 0], ["Zn", "4c", 0.2589, 0.2589, 0.625], ["Nb", "4b", 0.5, 0.2128, 0], ["O", "8d", 0.0163, 0.2631, 0.2529], ["O", "8d", 0.2657, 0.4816, 0.0159]], "relaxed_in": "r²SCAN", "starting_structure": "a measured one from the Crystallography Open Database", "slab": {"atoms": 140, "thickness_A": 21.5, "surface_cell": {"a": 8.36, "b": 8.59, "gamma": 90.0}}}, "values": {"surface_energy_J_per_m2": 0.89, "ionisation_energy_eV": 6.75, "electron_affinity_eV": 3.32, "ionisation_energy_hse06_eV": 7.53, "electron_affinity_hse06_eV": 2.95, "gap_at_face_eV": 3.43, "tensile_surface_stress_averaged_over_directions_N_per_m": 0.4, "outer_atoms_move_out_from_slab_middle_A": {"Zn": -0.63}}, "ground_state": {"method": "r²SCAN", "program": "dft", "energy_above_hull_meV_per_atom": 0, "magnetic_order": "none"}, "notes_on_the_results": {"notes": ["Relaxing forms new Zn–O bonds of 1.97 Å in place of severed ones.", "The cut breaks 5.6 Li–O (2.00 Å), 5.6 Nb–O (2.17 Å) and 5.6 Zn–O (1.96 to 1.97 Å) bonds per nm², for the two new faces together."]}, "run_times": {"this_property": ["The learned potential PET-OMat, first guess at the structure, which DFT may not use (28 atoms): 8 s on 4 vCPUs (AMD EPYC).", "The learned potential PET-OMat, screening and relaxations of candidate slabs, 4 runs: from 3.5 min (at most 128 atoms, 1 face) to 13 min (at most 128 atoms, 10 faces) on 16 vCPUs (AMD EPYC), summing to 26 min.", "r²SCAN relaxation in a fixed cell, 6 runs (cell with vacuum): from 23 s (84 atoms, 4 k-points, 7 steps) to 2.2 min (168 atoms, 4 k-points, 7 steps) on 16 vCPUs, summing to 6.3 min.", "r²SCAN single point, 8 runs (cell with vacuum): from 12 s (84 atoms, 4 k-points) to 84 s (168 atoms, 9 k-points) on 16 vCPUs, summing to 6.1 min.", "r²SCAN single point, 4 runs: from 16 s (28 atoms, 48 k-points) to 28 s (56 atoms, 3×3×3 k-mesh) on 4 vCPUs (Intel Xeon), summing to 86 s.", "r²SCAN single point with band energies, 3 runs (bands at 16 k-points, cell with vacuum): from 49 s (84 atoms, 12 k-points) to 6.6 min (168 atoms, 9 k-points) on 16 vCPUs, summing to 11 min.", "r²SCAN single point with band energies, 2 runs (28 atoms, bands at 1 k-point): 17 s (32 k-points) and 20 s (3×3×3 k-mesh) on 4 vCPUs (Intel Xeon).", "HSE06 single point with band energies (28 atoms, 3×3×3 k-mesh, bands at 2 k-points): 24 s on 16 vCPUs (AMD EPYC).", "HSE06 single point, 3 runs (4 k-points, cell with vacuum): from 38 s (56 atoms) to 2.1 min (84 atoms) on 16 vCPUs, summing to 4.6 min.", "Together these used 15 vCPU-hours.", "These runs were for 3 cuts of its faces together."]}}